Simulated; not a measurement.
{"formula": "Ge", "space_group": "Fd-3m", "property": "the elastic constants, and the bulk, shear and Young's moduli", "method": {"name": "small strains, starting from the crystal as relaxed in rev-vdW-DF2", "program": "VASP 6.6.1", "run_in": "rev-vdW-DF2", "as_run": ["VASP strained the relaxed crystal, in rev-vdW-DF2."], "in_general": "The cell is strained slightly along each independent direction, its atoms are relaxed, and the elastic constants are read from the stresses, in the ground state's own method and magnetic order. The moduli are Hill's means for a dense polycrystal at 0 K. They say how a perfect crystal gives at first, and nothing of when it yields or breaks. Our DFT code, VASP or ABINIT gives the forces and stresses, and our own scripts fit the constants to them. Outside our DFT code they also relax the atoms, and they correct VASP's stress for its cutoff."}, "notes": ["VASP strained the relaxed crystal, in rev-vdW-DF2."], "values": {"bulk_modulus_in_GPa": 61, "shear_modulus_in_GPa": 46, "Young's_modulus_in_GPa": 111}, "structure": {"origin_choice": 2, "cell": {"a": 5.726}, "sites": [["Ge", "8a", 0.125, 0.125, 0.125]], "relaxed_in": "rev-vdW-DF2", "starting_structure": "a measured one from the Crystallography Open Database"}, "notes_on_the_results": {"notes": ["Elastic constants in GPa (atoms relaxed under strains of about 2%): C₁₁ = 106, C₁₂ = 38.8, C₄₄ = 56.9.", "A polycrystal, by Hill's mean: bulk modulus 61.3 GPa, shear modulus 46.1 GPa, Young's modulus 111 GPa, Poisson's ratio 0.20."]}, "run_times": {"this_calculation": ["The learned potential PET-OMat, finite-difference Hessian to precondition DFT's relaxation, 2 runs (2 atoms): 7 to 8 s each on 4 vCPUs (AMD EPYC).", "VASP, rev-vdW-DF2 relaxation in a fixed cell for the elastic constants, 2 runs (2 atoms, 20×20×20 k-mesh, 3 steps): 2.7 to 3.0 min each on 16 vCPUs (AMD EPYC).", "Together these used 92 vCPU-minutes."]}}